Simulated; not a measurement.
{"formula": "Ni3P", "space_group": "Pnma", "property": "electric field gradients and quadrupole couplings", "method": {"name": "r²SCAN", "program": "our DFT code", "known_error": "In our tests on 74 crystals, 83 quadrupole couplings of various elements lay typically 10% from the measured ones, and within 25% four times in five, though small ones can be far off."}, "notes": ["The gradients are for atoms at rest. Vzz is the tensor's principal value of largest size. A coupling is the size of eQVzz/h, for the isotope's tabulated quadrupole moment Q (Stone, IAEA, INDC(NDS)-0833, 2021). A site's number counts its element's sites in the structure's order."], "caution": "Some of these results are doubtful; see the notes after them.", "values": {"sites": {"Ni1": {"Vzz_1e21_V_per_m2": -4.49, "asymmetry": 0.72, "Vzz_axis": "along b", "isotope": "61Ni", "quadrupole_coupling_size_MHz": 17.6, "highest_NQR_line_MHz": 9.53}, "Ni2": {"Vzz_1e21_V_per_m2": -4.09, "asymmetry": 0.19, "Vzz_axis": "at 90° to its shortest bond (to P)", "isotope": "61Ni", "quadrupole_coupling_size_MHz": 16.0, "highest_NQR_line_MHz": 8.05}, "P": {"Vzz_1e21_V_per_m2": 2.62, "asymmetry": 0.3}}}, "structure": {"cell": {"a": 6.137, "b": 6.606, "c": 4.28}, "sites": [["Ni", "4c", 0.0284, 0.25, 0.0947], ["Ni", "8d", 0.1737, 0.0598, 0.6172], ["P", "4c", 0.3789, 0.25, 0.9282]], "relaxed_in": "r²SCAN", "starting_structure": "a calculated one from the Alexandria database"}, "ground_state": {"method": "r²SCAN", "program": "our DFT code", "energy_above_hull_meV_per_atom": 20, "magnetic_order": "none"}, "notes_on_the_results": {"notes": ["By Löwdin's projections, Ni1's d orbitals hold 8.93 electrons, and dxy + dx²−y² − (dxz + dyz)/2 − dz² is −0.19, with z along the axis of Vzz; Ni2's d orbitals hold 8.92 electrons, and dxy + dx²−y² − (dxz + dyz)/2 − dz² is −0.19, with z along the axis of Vzz. These counts move charge from anions to cations, so they compare only between sites with like neighbours, and to about 0.03 electron. A positive imbalance makes Vzz more positive, but uneven p orbitals, which aren't counted, often outweigh it.", "The gradient at Ni1 and Ni2 is less sure than the known error says. In our repeats of gradients over 0.3 × 10²¹ V/m² that passed our other checks, our DFT code's and VASP's sizes differed by over a quarter at 17 of 48 sites of Ni and 12 of 44 of Ir, against 4% of all others.", "At P, a coarser mesh of k-points may change the gradient by up to a quarter, or by 0.04 × 10²¹ V/m² where it is small.", "The remaining notes are on the crystal's structure and ground state.", "The crystal lies 20 meV per atom above another structure of this formula, a measured one (COD 9011823) in space group I-4."]}, "run_times": {"this_property": ["Our DFT code, r²SCAN single point with electric field gradients, 2 runs (16 atoms): 16 s (480 k-points) and 28 s (1,078 k-points) on 16 vCPUs (AMD EPYC).", "Our DFT code, r²SCAN single point (16 atoms, 480 k-points): 21 s on 16 vCPUs (AMD EPYC).", "Together these used 17 vCPU-minutes."]}}